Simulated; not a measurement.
{"formula": "CaAl2SiO6", "space_group": "Cc", "property": "quasiparticle band gap", "method": {"name": "G₀W₀ from r²SCAN, without phonons or spin–orbit coupling", "program": "dft", "known_error": "In our tests on 11 crystals to which it gave over 7 eV, G₀W₀ from r²SCAN missed the measured band gap by 0.45 eV on average and by up to 0.9, and was too wide in all five oxides and too narrow in three of four fluorides."}, "notes": ["Excitons absorb light below this gap: by some tens of meV in a covalent semiconductor, by up to several tenths of an eV in an oxide, and by 1 to 4 eV where molecular ions or separate groups, such as NO₂⁻ or VO₄³⁻, hold them.", "The DFT code gives the quasiparticle levels, and our own scripts extrapolate them in plane waves and k-points and interpolate them onto a denser mesh of k-points.", "Coordinates of k are in the reciprocal axes of the conventional cell."], "caution": "Some of these results are doubtful; see the notes after them.", "values": {"band_gap_eV": 8.06, "gap_type": "indirect", "valence_top_at": "zone-boundary point k = (1, 0, 0)", "conduction_bottom_at": "Γ", "least_direct_gap_eV": 8.17, "least_direct_gap_at": "Γ", "numerical_error_eV": 0.08, "quasiparticle_weight_at_valence_top": 0.8, "quasiparticle_weight_at_conduction_bottom": 0.86, "gap_between_the_same_states_in_r²SCAN_eV": 5.61, "gap_between_the_same_states_with_bare_exchange_eV": 15.5}, "structure": {"cell": {"a": 9.631, "b": 8.631, "c": 5.268, "beta": 105.91}, "sites": [["Ca", "4a", 0, 0.1866, 0], ["Al", "4a", 0.0081, 0.4107, 0.5208], ["Al", "4a", 0.2972, 0.402, 0.9695], ["Si", "4a", 0.2223, 0.0963, 0.5418], ["O", "4a", 0.1065, 0.4266, 0.8833], ["O", "4a", 0.1402, 0.2576, 0.4626], ["O", "4a", 0.1626, 0.0111, 0.7714], ["O", "4a", 0.3737, 0.4742, 0.7329], ["O", "4a", 0.3719, 0.2226, 0.0802], ["O", "4a", 0.3973, 0.0898, 0.634]], "relaxed_in": "r²SCAN", "starting_structure": "a calculated one from the Materials Project"}, "ground_state": {"method": "r²SCAN", "program": "dft", "energy_above_hull_meV_per_atom": 56, "band_gap_eV": 5.61, "magnetic_order": "none"}, "notes_on_the_results": {"notes": ["Those differ slightly, which adds to the error of any difference between the runs, and can by itself fail a check.", "On 32 k-points, with the screening and the empty bands cut off at 100 eV, G₀W₀'s gap is an unconverged 7.57 eV. Extrapolating the mesh, from 16 and 32 points, changes that by −0.01 eV. Extrapolating the basis, by runs with harder PAW files and cutoffs of up to 260 eV on a coarser mesh, and by a remainder that is fitted to higher cutoffs in small cells, changes it by +0.50 eV. The numerical error is about ±0.08 eV, mostly from the basis.", "Leaving out phonons usually makes so wide a gap wider than the real one, but G₀W₀ itself can fall short here, and the two errors then partly cancel: against measured gaps with the phonons' narrowing removed, G₀W₀ from r²SCAN was 0.3 eV too narrow in MgO and 0.9 in LiF.", "The remaining notes are on the crystal's structure and ground state.", "Another structure of this formula, one from the Materials Project in space group C2, lies 36 meV per atom below the crystal."]}, "run_times": {"this_property": ["G₀W₀@r²SCAN quasiparticle energies with their ground state, 2 runs (20 atoms, 534 bands, 100 eV screening cutoff): 12 s (4 k-points) and 42 s (16 k-points) on 4 vCPUs (AMD EPYC).", "G₀W₀@r²SCAN quasiparticle energies with their ground state (20 atoms, 32 k-points, 534 bands, 100 eV screening cutoff): 32 s on 16 vCPUs (AMD EPYC).", "G₀W₀@r²SCAN quasiparticle energies with their ground state, 2 runs (20 atoms, 4 k-points): 1.9 min (586 bands, 105 eV screening cutoff) and 4.7 min (1,085 bands, 165 eV screening cutoff) on 4 vCPUs (AMD EPYC).", "G₀W₀@r²SCAN quasiparticle energies with their ground state (20 atoms, 4 k-points, 2,077 bands, 260 eV screening cutoff): 6.7 min on 16 vCPUs (AMD EPYC).", "r²SCAN single point with band energies (20 atoms, 45 k-points, bands at 9 k-points): 13 s on 4 vCPUs (AMD EPYC).", "Together these used 2.4 vCPU-hours."]}}